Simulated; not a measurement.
{"formula": "Ba2SrPd2", "space_group": "P4/mbm", "property": "optical response and colour of a metal", "method": {"name": "r²SCAN", "program": "dft", "known_error": "In our tests on 21 metals, its reflectance near 633 nm missed the measured one by 4 percentage points in the median, but by 19 to 28 in copper, TiN and AuAl₂, and in an earlier test by 38 in VN."}, "notes": ["The spectrum is that of independent particles, without local fields or spin–orbit coupling. The free electrons' damping isn't calculated, but taken as 0.1 eV. The transitions between bands are smeared by 0.1 eV, and their lifetimes, which would smooth peaks and dips, are left out.", "A reflectance is a flat surface's at normal incidence, and the colour is that of its mirror reflection in daylight. They and ε are means over polarisations. The film is free-standing and has that mean ε, and the sunlight is AM1.5G. The sphere is far smaller than the wavelength, and a value for a range is a mean over photon energy. The dip is the lowest clear local minimum from 390 to 750 nm, and its place is only rough.", "The lowest plasmon is taken as the first energy at which ε₁ rises through zero with an ε₂ under 2, or under 5 if that zero is sharp. The strongest peak of energy loss can lie far higher."], "structure": {"cell": {"a": 8.427, "c": 4.679}, "sites": [["Ba", "4g", 0.1611, 0.6611, 0], ["Sr", "2b", 0, 0, 0.5], ["Pd", "4h", 0.3772, 0.8772, 0.5]], "relaxed_in": "r²SCAN", "starting_structure": "a calculated one from the Open Quantum Materials Database"}, "values": {"unscreened_plasma_energy_of_free_electrons_eV": 1.55, "least_unscreened_plasma_energy_over_polarisations_eV": 1.45, "polarisation_of_plasmon_and_onset": "none, as they are those of the mean ε", "lowest_plasmon_eV": 6.43, "interband_onset_eV": null, "reflectance_percent": {"450 nm": 43, "550 nm": 50, "633 nm": 45, "650 nm": 45}, "permittivity_at_633_nm": {"ε1": 2.8, "ε2": 14}, "dip_in_reflectance": {"wavelength_nm": 390, "reflectance_percent": 39}, "interband_ε2": {"0.5 eV": 40, "0.75 eV": 26, "1 eV": 25, "1.25 eV": 22, "1.5 eV": 16, "2 eV": 14, "3 eV": 8.1, "5 eV": 3.0}, "colour_CIELAB": {"L*": 75, "a*": -5, "b*": 4, "C*": 7}, "sunlight_absorbed_by_an_opaque_piece_percent": 51, "daylight_through_a_10_nm_film_percent": 31, "width_of_hyperbolic_range_eV": 0.0, "absorption_of_a_small_sphere_in_water_um2_per_um3": {"400 to 700 nm": 23, "700 to 1350 nm": 7.2}, "mean_interband_ε2_from_800_to_2500_nm": 25}, "ground_state": {"method": "r²SCAN", "program": "dft", "energy_above_hull_meV_per_atom": 43, "magnetic_order": "none"}, "notes_on_the_results": {"notes": ["The free electrons' plasma energy is 1.55 eV (1.6 across c and 1.5 along c). The mean ε₁ first rises through zero at 0.20 eV, but with an ε₂ of 60 that is too damped to count as a plasmon. The lowest zero that is sharp, or has little loss, is the plasmon at 6.43 eV. By axis, the lowest plasmons are: 6.42 eV (a zero at 0.22 eV is too damped) across c and 6.43 eV (a zero at 0.11 eV is too damped) along c.", "The mean ε₂ of the transitions between bands is already over 1 at 0.3 eV, the lowest energy that is looked at, so no onset is given. A clear window, in which it stays under 1 just above the plasmon, is looked for only where the plasmon lies under 5 eV.", "At 633 nm, depending on the polarisation, it reflects 47% across c and 41% along c, a contrast of 5 points by the unrounded values.", "The absorption of a small sphere of it in water has no strong, clear peak between 0.5 and 5 eV, but rises to 152 μm² per μm³ by 5 eV. The sphere's plasmon needs ε₁ near −3.5 and a small ε₂.", "From 2.69 eV to 3.37 eV, ε₁ is negative for one polarisation and positive for another, and that is the widest of several such stretches. But to count as hyperbolic it has to be larger in size than ε₂ in both, and no such range is 0.05 eV wide. Within that stretch it comes nearest at 3.07 eV, where ε is −2.0 + 7.2i across c and 2.4 + 8.7i along c."]}, "run_times": {"this_property": ["r²SCAN single point with independent-particle optics (10 atoms, 225 k-points, 206 bands, k·p interpolation between the k-points): 2.7 min on 4 vCPUs (AMD EPYC)."]}}